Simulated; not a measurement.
{"formula": "K2PbPuBr8", "space_group": "P2/m", "property": "refractive index and optical absorption", "method": {"name": "r²SCAN+rVV10 by independent particles, moved to HSE06's gap, without excitons, local fields, phonons or spin–orbit coupling", "program": "dft", "known_error": "We have no test on magnets, and in our tests on 54 other crystals with direct gaps over 1.2 eV, it missed the refractive index measured below the gap by 3% on average."}, "notes": ["Spin–orbit coupling, which is left out, splits a partly filled f shell, and may change the gap and this spectrum markedly.", "The onsets share the error of HSE06's gap. We have no test on such magnets, and in our tests on four magnetic dioxides of actinides HSE06 missed the measured gap by 0.3 eV on average.", "The remaining notes are on the crystal's structure and ground state.", "A partly filled 5f shell has several states in r²SCAN, and a calculation can end in one that is up to 0.1 eV per atom above the lowest, with another gap and another ranking of the magnetic orders.", "r²SCAN puts the filled 5f levels of plutonium too high and the empty ones too low, so the real gap may be much wider than r²SCAN's, as it was by 1.5 to 2 eV in our tests of three dioxides.", "The ground state's two gaps alone don't show whether spin–orbit coupling has inverted the bands.", "r²SCAN+rVV10 can choose the wrong magnetic order, or give one to a crystal that really has none."], "caution": "Some of these results are doubtful; see the notes after them.", "values": {"refractive_index_at_long_wavelengths": 1.96, "electronic_permittivity": 3.83, "refractive_index_at_589_nm": 2.01, "refractive_index_at_589_nm_by_polarisation": {"at 40° from a": 1.9, "along b": 2.0, "at 44° from c": 2.13}, "birefringence_at_long_wavelengths": 0.139, "birefringence_at_589_nm": 0.23, "abbe_number": null, "onset_of_direct_absorption_at_1_per_μm_eV": 1.33, "onset_above_band_gap_eV": 0.24, "onset_of_direct_absorption_at_10_per_μm_eV": 4.35, "direct_absorption_at_589_nm_per_μm": 3.2, "efficiency_of_an_ideal_solar_cell_0.5_μm_thick_by_direct_absorption_percent": 24.4}, "structure": {"cell": {"a": 7.384, "b": 8.95, "c": 6.769, "beta": 94.23}, "sites": [["K", "2i", 0, 0.2493, 0], ["Pb", "1g", 0.5, 0, 0.5], ["Pu", "1h", 0.5, 0.5, 0.5], ["Br", "2m", 0.2773, 0, 0.1286], ["Br", "2n", 0.2936, 0.5, 0.1481], ["Br", "4o", 0.273, 0.2753, 0.6242]], "relaxed_in": "r²SCAN+rVV10", "starting_structure": "a calculated one from the Alexandria database"}, "ground_state": {"method": "r²SCAN+rVV10", "program": "dft", "energy_above_hull_meV_per_atom": 84, "magnetic_order": "antiferromagnetic", "kind_of_order_is_decided_in_this_method": false}, "notes_on_the_results": {"notes": ["Every transition is moved up by 0.73 eV, which makes the least direct gap 1.08 eV, as in HSE06. That is also its band gap.", "The transition across r²SCAN+rVV10's least direct gap is forbidden or nearly so: its Kane energy 2|p|²/m is under 0.01 eV. No transition at that point up to 3.0 eV higher has a mean Kane energy of 1 eV.", "Some polarisation reaches 1 per μm at 1.32 eV, and at 1.53 eV all of them do, a spread of 0.21 eV. The first polarisation lies along b and the last nearly perpendicular to the bc plane, 90° apart.", "Up to 8 eV, the mean ε₂, smoothed by 0.1 eV, has 5 peaks, of which the lowest in energy and the most prominent are 1.2 at 1.5 eV, 1.7 at 4.6 eV, 7.0 at 6.1 eV and 3.0 at 7.4 eV.", "Light of 589 nm lies above the direct gap, so the index there is the real part of a complex one, which we haven't tested and which can change fast with the wavelength. The mean index doesn't rise from 656 nm to 486, where it is 1.93 and 1.92, so it has no Abbe number.", "Sunlight (AM1.5G) offers 44.5 mA/cm² above the band gap of 1.08 eV, of which a film 500 nm thick on a mirror, with no reflection at its front, absorbs 33.8. With only the radiative loss of a perfect absorber with that gap, a film's efficiency would be 24.4%. That is as uncertain as the absorption near the edge.", "The shift exceeds the gap that it corrects, so the strength of the absorption near the edge is uncertain. Where that absorption is strong, the index is uncertain too, even at long wavelengths. In a magnet one shift for all transitions is crude, and those within an ion's own shell, which colour many such crystals, are missing. With Pb and Pu, spin–orbit coupling could lower the edge by anything from almost nothing to about 1.2 eV, and no value from this spectrum is corrected for that. If p, d or f levels of Pb and Pu form a band edge, spin–orbit coupling mixes them, which can brighten a weak or forbidden transition, though not one that parity forbids, and can shrink the spread between polarisations. r²SCAN+rVV10 misplaces the f levels of Pu, so the transitions from or to them are unreliable.", "The remaining notes are on the crystal's structure and ground state.", "The ground state's moments on plutonium are the spins alone, without the orbital moments that spin–orbit coupling brings. The real moments on plutonium, and their order, may be quite different, or they may vanish.", "The magnetic order is undecided, since the lowest states are too close to rank with confidence."]}, "run_times": {"this_property": ["HSE06 single point with band energies, 2 runs (24 atoms, 12 k-points, bands at 3 k-points, spin-polarised): 16 to 19 min each on 32 vCPUs (Intel Xeon).", "PBEsol+U single point, 2 runs (24 atoms, 4 k-points, spin-polarised): 33 to 64 s each on 4 vCPUs (Intel Xeon).", "PBEsol+U single point (24 atoms, 4 k-points, spin-polarised): 46 s on 16 vCPUs (Intel Xeon).", "PBEsol+U search for the lowest filling of the orbitals (24 atoms, 4 k-points, spin-polarised, light settings): 12 min on 4 vCPUs (Intel Xeon).", "r²SCAN+rVV10 single point with independent-particle optics, 2 runs (24 atoms, 45 k-points, spin-polarised): 1.7 min (1 k-point for the optics, 57 empty bands) and 65 min (174 empty bands, k·p interpolation between the k-points) on 16 vCPUs (Intel Xeon).", "Together these used 38 vCPU-hours."]}}